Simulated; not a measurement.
{"formula": "Sc3GaO6", "space_group": "R-3", "property": "point defect", "of": {"defect": "interstitial H"}, "method": {"name": "HSE06 supercell at one k-point, with the atoms held where r²SCAN left them after a search in PBEsol, and corrected for its size", "program": "VASP 6.6.1, with our DFT code for the band gap and the permittivities, and pydefect 0.10.1 for the correction", "known_error": "Hydrogen's levels were 0.09 eV from measured ones on average in eight semiconductors, though in wide gaps it came out deep where a shallow state is also seen."}, "notes": ["Charges from +1 to −1 were calculated, in a supercell of 80 atoms whose images lie 10.2 Å apart. There, at one mean-value k-point, away from Γ, VASP relaxed twelve defect structures with PBEsol, and then, with r²SCAN, the best at each charge that the defect held. A relaxation stops, often at its first step in the second functional, once it is predicted to gain under 4 meV more in the first or 8 meV in the second, and that gain is counted. One that runs out of steps may have up to 50 meV left. The size correction (after Kumagai and Oba) uses a static permittivity of 12.9 to 14.4 by axis.", "Only its likeliest places were calculated, so a lower one may have been missed. Only the nearest neighbours are listed, so longer bonds may be left out.", "The remaining notes are on the crystal's structure and ground state.", "The gap in r²SCAN is typically 20 to 30% too narrow, by our tests."], "caution": "Some of these results are doubtful; see the notes after them.", "values": {"host_band_gap_eV": 6.26, "stable_charges": [1, -1], "transition_levels": [{"charges": "+1/-1", "above_valence_band_eV": 4.16, "below_conduction_band_eV": 2.1}]}, "structure": {"cell": {"a": 8.773, "c": 10.228}, "sites": [["Sc", "18f", 0.0421, 0.2673, 0.2057], ["Ga", "3a", 0, 0, 0], ["Ga", "3b", 0, 0, 0.5], ["O", "18f", 0.0253, 0.2077, 0.4006], ["O", "18f", 0.0272, 0.1867, 0.8791]], "relaxed_in": "r²SCAN", "starting_structure": "a calculated one from the Alexandria database"}, "ground_state": {"method": "r²SCAN", "program": "our DFT code", "energy_above_hull_meV_per_atom": 11, "magnetic_order": "none"}, "notes_on_the_results": {"notes": ["VASP then ran HSE06 on three of the defect's structures and on the perfect cell, with the atoms held. Those are the states that were stable in r²SCAN or might become so, and the hybrid hasn't tested any other charge. The valence-band top is the perfect cell's highest level, moved by r²SCAN's step from its k-point to the true top, and the gap of 6.3 eV is HSE06's by our DFT code.", "As the Fermi level rises through the gap, the defect's charge goes from +1 to −1. (+1/−1) lies 4.16 eV above the valence-band top and 2.10 eV below the conduction-band bottom. It takes more than one electron at once (negative U), and there the charge 0 lies 1.32 eV higher.", "Counting from the valence-band top, the study from r²SCAN's energies, in the same gap, has (+1/−1) at 4.00 eV.", "At a charge of +1, it has 1 O at 0.99 Å. At a charge of −1, it has 3 Sc at 2.06 Å, 6 O at 2.32 Å and 1 Ga at 2.47 Å.", "HSE06 often makes so wide a gap too narrow, by a few tenths of an eV or, in the widest, by over 2 eV, so levels may lie further from one edge or both than is given, and one just inside the true gap may be missed.", "The remaining notes are on the crystal's structure and ground state.", "Learned potentials relaxed some other structures of this formula and put them higher, and DFT didn't calculate them, so one may still be lower."]}, "run_times": {"this_property": ["Our DFT code, r²SCAN single point (20 atoms, 54 k-points): 9 s on 4 vCPUs (Intel Xeon Platinum 8259CL).", "Our DFT code, HSE06 single point with band energies (20 atoms, 3×3×3 k-mesh, bands at 4 k-points): 95 s on 16 vCPUs (Intel Xeon).", "Our DFT code, r²SCAN single point with band energies (20 atoms, 81 k-points, bands at 4 k-points): 8 s on 4 vCPUs (Intel Xeon 6975P-C).", "Our DFT code, r²SCAN DFPT Γ-point phonons, permittivity and Born charges with their ground state (20 atoms, 54 k-points, further k-points of its own for the field's response): 75 s on 4 vCPUs (AMD EPYC 9R45).", "pydefect, finite-size charge corrections, 14 runs: 2 to 3 s each on 4 vCPUs, summing to 33 s.", "Its runs, timed or not, include those on the perfect crystal, and the semilocal search for the defect's structures."]}}